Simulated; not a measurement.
{"formula": "SrPd2As2", "space_group": "P4/nmm", "property": "optical response and colour of a metal", "method": {"name": "r²SCAN", "program": "dft", "known_error": "In our tests on 21 metals, its reflectance near 633 nm missed the measured one by 4 percentage points in the median, but by 19 to 28 in copper, TiN and AuAl₂, and in an earlier test by 38 in VN."}, "notes": ["The spectrum is that of independent particles, without local fields or spin–orbit coupling. The free electrons' damping isn't calculated, but taken as 0.1 eV. The transitions between bands are smeared by 0.1 eV, and their lifetimes, which would smooth peaks and dips, are left out.", "A reflectance is a flat surface's at normal incidence, and the colour is that of its mirror reflection in daylight. They and ε are means over polarisations. The film is free-standing and has that mean ε, and the sunlight is AM1.5G. The sphere is far smaller than the wavelength, and a value for a range is a mean over photon energy. The dip is the lowest clear local minimum from 390 to 750 nm, and its place is only rough.", "The lowest plasmon is taken as the first energy at which ε₁ rises through zero with an ε₂ under 2, or under 5 if that zero is sharp. The strongest peak of energy loss can lie far higher. Over 8 eV ε₁ often grazes zero, so the plasmon can be many eV wide, and another zero could have counted. Its energy hasn't been tested against measurement."], "structure": {"origin_choice": 2, "cell": {"a": 4.462, "c": 10.041}, "sites": [["Sr", "2c", 0.25, 0.25, 0.251], ["Pd", "2a", 0.75, 0.25, 0], ["Pd", "2c", 0.25, 0.25, 0.6204], ["As", "2b", 0.75, 0.25, 0.5], ["As", "2c", 0.25, 0.25, 0.8705]], "relaxed_in": "r²SCAN", "starting_structure": "a calculated one from the Alexandria database"}, "values": {"unscreened_plasma_energy_of_free_electrons_eV": 4.07, "least_unscreened_plasma_energy_over_polarisations_eV": 2.29, "polarisation_of_plasmon_and_onset": "across c", "lowest_plasmon_eV": 14.64, "interband_onset_eV": null, "reflectance_percent": {"450 nm": 29, "550 nm": 57, "633 nm": 63, "650 nm": 64}, "permittivity_at_633_nm": {"ε1": -7.2, "ε2": 8.4}, "dip_in_reflectance": {"wavelength_nm": 410, "reflectance_percent": 20}, "interband_ε2": {"0.5 eV": 76, "0.75 eV": 47, "1 eV": 32, "1.25 eV": 30, "1.5 eV": 17, "2 eV": 8.0, "3 eV": 4.0, "5 eV": 6.5}, "plasmonic_quality_−ε1/ε2_at_633_nm": 0.85, "colour_CIELAB": {"L*": 79, "a*": -2, "b*": 30, "C*": 30}, "sunlight_absorbed_by_an_opaque_piece_percent": 39, "daylight_through_a_10_nm_film_percent": 52, "width_of_hyperbolic_range_eV": 0.0, "absorption_of_a_small_sphere_in_water_um2_per_um3": {"400 to 700 nm": 34, "700 to 1350 nm": 5.2}, "mean_interband_ε2_from_800_to_2500_nm": 38}, "ground_state": {"method": "r²SCAN", "program": "dft", "energy_above_hull_meV_per_atom": 8, "magnetic_order": "none"}, "notes_on_the_results": {"notes": ["The free electrons' plasma energy is 4.07 eV (4.7 across c and 2.3 along c). The plasmon is given for light polarised across c, where the crystal conducts best. That polarisation's ε₁ first rises through zero at 2.55 eV, but with an ε₂ of 4.7 that is too damped to count as a plasmon. With such a loss a zero counts only if its width is under a fifth of its energy, and this one's width is 0.83 eV. The lowest zero that is sharp, or has little loss, is the plasmon at 14.64 eV.", "Up to 8 eV, the mean ε₂ of the transitions between bands has a local peak of 7.8 at 3.7 eV. For light polarised across c, the ε₂ of the transitions between bands is already over 1 at 0.3 eV, the lowest energy that is looked at, so no onset is given. A clear window, in which it stays under 1 just above the plasmon, is looked for only where the plasmon lies under 5 eV.", "Between 0.5 and 5 eV, a small sphere of it in water absorbs with its most prominent peak at 2.40 eV, where its cross-section for each volume is 53 μm² per μm³ and ε is −2.2 + 4.4i for the polarisation that absorbs most. The sphere's plasmon needs ε₁ near −3.5 and a small ε₂.", "From 5.96 eV to 6.31 eV, ε₁ is negative for one polarisation and positive for another, and that is the widest of several such stretches. But to count as hyperbolic it has to be larger in size than ε₂ in both, and no such range is 0.05 eV wide. Within that stretch it comes nearest at 6.04 eV, where ε is 0.32 + 5.6i across c and −0.21 + 6.6i along c.", "The remaining notes are on the crystal's structure and ground state.", "Another structure of this formula, one from the Materials Project in space group I4/mmm, lies 8 meV per atom below the crystal."]}, "run_times": {"this_property": ["r²SCAN single point with independent-particle optics (10 atoms, 294 k-points, 147-point k-mesh for the optics, 166 bands, k·p interpolation between the k-points): 2.4 min on 4 vCPUs (Intel Xeon)."]}}